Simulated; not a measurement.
{"material": "amorphous Si₆₆Al₃₄ oxynitride with 65% N", "nominal_atomic_percent": {"Al": 14.28, "N": 37.7, "O": 20.3, "Si": 27.72}, "how_its_cells_were_made": "The learned potential PET-MAD-S 1.6 cooled 6 melts of about 100 atoms (starting temperature 3800 to 4300 K) at 83 to 95 K/ps, with its pressure corrected to DFT's, to 45% of their starting temperature, and then to 300 K in a few ps. VASP, in r²SCAN+rVV10 without spin, then relaxed each glass's atoms and volume at 0 K. Springs kept the hot anions from pairing. So fast a quench leaves more disorder than a real glass has, and the composition may really crystallise or unmix.", "cell": "Number 1 of 6. One cell's values scatter about the glass's.", "atoms_in_the_cell": {"Al": 14, "N": 38, "O": 20, "Si": 28}, "structure": {"method": "A learned potential's quench, last relaxed in r²SCAN+rVV10 by our DFT code.", "cubic_cell_side_angstrom": 10.35, "positions_angstrom": {"Al": [[8.81, 3.69, 5.63], [7.19, 9.04, 5.4], [6.78, 2.52, 3.7], [3.79, 3.6, 0.2], [0.88, 2.61, 10.2], [6.86, 3.51, 10.29], [2.66, 0.63, 9.04], [9.07, 5.48, 3.74], [9.39, 0.9, 4.65], [4.49, 7.74, 5.41], [10.25, 1.71, 7.79], [3.49, 6.33, 1.5], [7.88, 1.51, 6.7], [0.35, 10.01, 1.68]], "N": [[8.14, 7.67, 5.89], [2.65, 5.37, 10.35], [3.62, 10.22, 3.08], [5.72, 8.74, 4.25], [4.43, 7.87, 1.82], [7.07, 1.67, 0.08], [1.87, 0.09, 5.47], [6.39, 0.77, 2.96], [8.8, 2.99, 7.38], [9.81, 7.12, 3.63], [1.2, 2.53, 6.72], [4.54, 0.61, 8.39], [6.08, 6.06, 3.24], [8.46, 7.17, 10.07], [0.4, 8.08, 6.26], [4.82, 0.9, 5.38], [5.46, 3.56, 4.57], [3.86, 3.12, 6.97], [8.58, 9.59, 4.22], [3.21, 9.68, 10.3], [1.95, 5.35, 7.46], [5.91, 8.5, 9.44], [9.92, 1.46, 9.63], [7.16, 8.53, 1.83], [1.17, 9.12, 3.06], [8.06, 2.13, 4.93], [5.26, 3.66, 9.41], [2.55, 2.56, 9.25], [9.01, 0.39, 1.74], [9.38, 5.72, 7.47], [6.57, 3.26, 2.0], [9.68, 0.46, 6.49], [10.22, 5.77, 0.47], [7.56, 5.12, 5.42], [1.17, 3.55, 1.5], [0.5, 1.75, 3.93], [1.05, 7.29, 8.84], [1.85, 6.32, 2.3]], "O": [[6.69, 5.47, 0.61], [6.62, 6.44, 7.76], [4.4, 4.81, 1.64], [3.98, 6.85, 8.57], [6.2, 2.0, 7.3], [0.28, 8.31, 0.99], [8.49, 5.12, 2.17], [8.24, 9.71, 9.8], [0.43, 3.85, 8.95], [4.31, 2.14, 1.15], [2.88, 2.57, 4.52], [10.02, 4.37, 4.62], [1.34, 1.1, 1.37], [8.36, 4.34, 9.74], [2.98, 8.12, 4.79], [1.39, 10.27, 8.07], [6.96, 10.22, 6.69], [5.07, 8.54, 6.9], [4.93, 6.1, 5.64], [5.34, 10.28, 0.9]], "Si": [[0.57, 6.59, 7.31], [10.2, 7.28, 10.09], [7.88, 6.25, 6.71], [1.61, 1.8, 5.26], [7.4, 8.45, 0.03], [4.93, 2.63, 8.19], [8.57, 0.85, 0.09], [5.43, 7.47, 8.16], [0.75, 7.55, 2.62], [8.47, 5.64, 0.61], [2.4, 9.48, 4.15], [9.33, 4.24, 8.39], [7.83, 9.92, 2.64], [5.43, 0.44, 6.91], [1.28, 5.2, 1.13], [2.49, 6.22, 8.86], [1.08, 2.26, 2.49], [9.49, 8.1, 4.96], [5.86, 1.63, 1.35], [4.28, 2.67, 5.36], [0.76, 9.77, 6.65], [5.89, 7.72, 2.73], [5.09, 0.04, 3.91], [2.21, 3.54, 7.63], [6.01, 4.87, 1.99], [3.87, 9.48, 1.53], [5.94, 5.19, 4.79], [4.85, 9.83, 9.71]]}}, "density": {"method": "The volume that VASP's r²SCAN+rVV10 gave after the learned potential's quench.", "known_error": "It was 4% from the measured density (root mean square) in 45 oxide glasses and dense films.", "g_per_cm3": 3.02}, "thermal_conductivity": {"method": "Calculated by the harmonic theory of Allen and Feldman, in r²SCAN+rVV10 without spin, by our plane-wave PAW DFT code. That relaxed the cell's atoms again at its volume, to 0.003 eV/Å, and found its force constants by perturbation theory, at 500 eV and Γ. They were interpolated to 4×4×4 wavevectors, with the long-ranged forces of the Born charges. A mode's diffusivity sums its couplings to the others by the heat flux, and we gave that sum's delta function a Gaussian's standard deviation of 1.7 meV, which is four spacings of the lower half of the modes. The modes have Bose–Einstein statistics, and the structure is frozen at every temperature. Anharmonicity, the long free paths of sound waves, any electrons' heat and a film's interfaces are left out.", "known_error": "It usually reads low, and it failed its check on films. For about 55 bulk oxide glasses at room temperature, it gave a median 0.8 of the measured value, and 0.65 to 1.1 for eight in ten. About a quarter of those were measured as diffusivities, which we multiplied by our own heat capacities. For 19 oxide and nitride films the median was 0.8 too, but that range was 0.5 to 1.6, and it predicted the changes between one laboratory's films no better than assuming none. In–Zn and In–Ga–Zn oxides read 0.45 to 0.75, and no oxide of Hf or Zr could be checked. Other temperatures are nearly unchecked, and the cold values can be much lower still, as Si₃N₄'s was at 100 K.", "cautions": ["Some of these results are doubtful; see the notes after them."], "at_300_k_w_per_m_k": 1.31, "along_x_y_and_z_at_300_k_w_per_m_k": [1.27, 1.38, 1.27], "by_temperature_w_per_m_k": {"100 K": 0.487, "150 K": 0.779, "200 K": 1.01, "250 K": 1.18, "300 K": 1.31, "400 K": 1.48, "500 K": 1.58, "600 K": 1.65}, "notes_on_the_results": {"cautions": ["In this cell, halving or doubling the Gaussian changes the value at 100 K by 13%."]}}, "dielectric_response": {"method": "Perturbation theory in r²SCAN+rVV10 by our DFT code, on a shifted 2×2×2 mesh, with the ions' part from the harmonic modes at Γ. One soft mode can dominate that part in a cell.", "known_error": "These weren't themselves checked against measurements. In 356 oxide cells both constants were a median 2% above those of a method in VASP, whose static constant erred by about 25% against measured oxides. That one was 1.6 to 1.8 times too high for five of nine films with much La or Zr, and only 0.4 to 0.6 of the four highest measured constants, those of Nb₂O₅, SrTa₂O₆, LaLuO₃ and a bismuth borate.", "electronic_dielectric_constant": 3.63, "static_dielectric_constant": 9.42, "mean_born_charges_e": {"Al": 2.74, "N": -2.36, "O": -2.0, "Si": 3.26}}, "run_times": ["r²SCAN+rVV10 relaxation, perturbation theory with a field and Allen–Feldman sums in our DFT code (100 atoms): 364 s on 16 vCPUs (AMD EPYC)."]}